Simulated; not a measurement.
{"formula": "Ba5AuIn4", "space_group": "P4/mmm", "property": "plasma frequency and Fermi velocity", "method": {"name": "r²SCAN", "program": "The DFT code and BoltzTraP2 26.3.1", "known_error": "In our tests on 28 metals, its plasma frequencies missed the measured ones by 13% in the median and were mostly too high, most of all in the magnets Fe and FeSn, at 1.7 and 2.6 times the measured."}, "notes": ["BoltzTraP2 interpolated the bands from 156 irreducible k-points. The sums over the Fermi surface are at 300 K, without spin–orbit coupling. The plasma frequency is Drude's, unscreened. All electrons are taken to have one mean free path λ, which isn't calculated. Correlations that make electrons heavier are left out."], "values": {"plasma_frequency_eV": 3.72, "rms_fermi_velocity_1e5_m_per_s": 5.34, "resistivity_times_mean_free_path_1e-16_ohm_m2": 20.6, "lowest_plasma_frequency_eV": 2.96, "highest_plasma_frequency_eV": 4.05, "resistivity_times_mean_free_path_along_best_axis_1e-16_ohm_m2": 17.0, "resistivity_times_mean_free_path_along_worst_axis_1e-16_ohm_m2": 35.8}, "structure": {"cell": {"a": 4.194, "c": 21.146}, "sites": [["Ba", "1a", 0, 0, 0], ["Ba", "2g", 0, 0, 0.2047], ["Ba", "2g", 0, 0, 0.4085], ["Au", "1d", 0.5, 0.5, 0.5], ["In", "2h", 0.5, 0.5, 0.1051], ["In", "2h", 0.5, 0.5, 0.3046]], "relaxed_in": "r²SCAN", "starting_structure": "a calculated one from the Alexandria database"}, "ground_state": {"method": "r²SCAN", "program": "dft", "energy_above_hull_meV_per_atom": 63, "magnetic_order": "none"}, "notes_on_the_results": {"notes": ["The plasma frequency is 4.05 eV in the ab plane and 2.96 along c, with a root mean square of 3.72. On their own k-mesh, these sums have 0.69 states per eV and atom at the Fermi level.", "The resistivity times λ is 17.0 × 10⁻¹⁶ Ω m² in the ab plane and 35.8 along c, with a harmonic mean of 20.6."]}, "run_times": {"this_property": ["r²SCAN single point with band energies (10 atoms, 128 k-points, bands at 40 k-points): 33 s on 4 vCPUs (AMD EPYC).", "r²SCAN single point with band energies, 4 runs (10 atoms, 128 k-points): from 9 s (bands at 77 k-points) to 24 s (bands at 320 k-points) on 16 vCPUs (AMD EPYC), summing to 71 s.", "BoltzTraP2, band interpolation and Boltzmann transport, 3 runs (10 atoms, 11 bands): from 6 s (40 irreducible k-points) to 7 s (156 irreducible k-points) on 4 vCPUs (AMD EPYC), summing to 20 s.", "Together these used 22 vCPU-minutes."]}}